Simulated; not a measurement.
{"formula": "GeO2", "space_group": "P6_322", "property": "Bader charges", "method": {"name": "r²SCAN, with Bader's analysis of the density", "program": "our DFT code", "known_error": "In our tests on over 100 crystals, our DFT code's and VASP's mean charges of an element differed by 0.01 e in the median, and by about 0.3 e at most, in perchlorates, where our DFT code's match a calculation with all the electrons."}, "notes": ["Sites are numbered by element in the order of the structure's list, and are given only where an element's atoms differ by 0.05 e or more.", "A Bader charge is not an oxidation state: in a salt it's usually smaller, and in an alloy it also counts how the atoms share the space.", "Our own script averages the atoms' charges, and gives any maximum of the density on a bond between two like atoms of a non-metal or metalloid to those atoms.", "The remaining notes are on the crystal's structure and ground state.", "The gap in r²SCAN is typically 20 to 30% too narrow, by our tests."], "structure": {"cell": {"a": 5.139, "c": 9.193}, "sites": [["Ge", "4f", "1/3", "2/3", 0.0632], ["O", "2c", "1/3", "2/3", 0.25], ["O", "6g", 0.3636, 0, 0]], "relaxed_in": "r²SCAN", "starting_structure": "a calculated one from the Alexandria database"}, "values": {"mean_charges_e": {"Ge": 2.59, "O": -1.3}, "charges_of_unlike_sites_e": {"O1": -1.34, "O2": -1.28}, "mean_basin_volumes_Å3": {"Ge": 7.8, "O": 18.5}}, "ground_state": {"method": "r²SCAN", "program": "our DFT code", "energy_above_hull_meV_per_atom": 114, "magnetic_order": "none"}, "notes_on_the_results": {"notes": ["The basins leave out 15% of the cell, where the density is under 0.001 electrons per bohr³.", "The remaining notes are on the crystal's structure and ground state.", "The crystal lies 114 meV per atom above another structure of this formula, one from the Materials Project in space group P4_2/mnm."]}, "run_times": {"this_property": ["Our DFT code, r²SCAN single point with Bader charges (12 atoms, 256 k-points): 24 s on 4 vCPUs (Intel Xeon)."]}}